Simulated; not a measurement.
{"material": "amorphous Be₀.₇In₀.₃O₁.₁₅ on Si", "family": "amorphous insulators on silicon, germanium and other cubic channels", "design": {"channel": "Si", "host": "Be", "guest": "In", "share": 0.3, "nitrogen": 0}, "what": "band alignment of amorphous Be₀.₇In₀.₃O₁.₁₅ and Si(001), as the mean of 10 stacks", "method": "A stack is periodic, with two abrupt interfaces on Si(001), and has no native oxide, interlayer, hydrogen or fixed charge. The insulator has just enough extra anions to take the electrons of the faces' cut bonds. The insulator was melted and quenched between the faces by the learned potential PET-MAD, with every mass set to 25 u, under restraints that keep the channel whole, its back bonds free of anions, the anions apart and the film unpolarised. Then r²SCAN relaxed it for up to about eight steps at one k-point, with the channel's inner planes held, and lined up the two sides by the potentials at their atoms. The insulator's edges are medians over 6 cells of the glass alone, which PET-MAD quenched and r²SCAN relaxed. They are from PBE0 with 1/ε∞ of exact exchange, in one snapshot of PET-MAD's zero-point and 300 K vibrations. The channel's edges are HSE06's at r²SCAN's lattice, with the valence edge raised as spin–orbit coupling raises r²SCAN's. The code is our DFT code, but for the channel's lattice and spin–orbit shift and the glass's ε∞, which are VASP's. The optical permittivity is from r²SCAN in VASP.", "check_against_measurements": {"summary": "This method failed its check, against internal photoemission from one group on 12 channels and photoemission from seven groups on silicon. Between channels, a change in the insulator's conduction edge over the channel's valence edge was 0.68 eV off (root mean square), where 0.5 was allowed and predicting no change gives 0.70. A change of insulator was 0.69 eV off for electrons, against 0.64, and 0.87 for holes, against 0.92. Without silica, both were about twice as far off as predicting no change. Against internal photoemission, the conduction edges of insulators other than silica lay 0.5 eV too low on silicon, on average, and 0.5 eV too high on germanium. Barriers for holes were 0.7 eV too high on average, and Al₂O₃'s and HfO₂'s on silicon 0.9 to 2.3 eV too high. Nine of the alloy channels weren't compared, SiGe among them. The channel's gap, which the barrier for electrons subtracts, is unchecked, as are the density, the permittivity and the bonds.", "properties": {}}, "caveats": ["The potential feels no long-range field, and it sets where the ions near the interface end up, and so the interface's dipole. Melting eight pairs again in r²SCAN moved their mean barriers by up to 0.7 eV, and the standard errors leave that out.", "A stack has a gap if r²SCAN gives it over 0.3 eV at its one k-point. The others are averaged in, and the mean is unsound if they are the majority.", "By our own rule, a cell is partly crystallised if its cations' strongest Bragg peak is over half a perfect crystal's. Glassy ones have 0.15 to 0.4 of it, and some lie between.", "The hybrid's gaps of these glasses can miss those of real films by about 2 eV either way. Silica's is 9.9 eV against a measured 8.9 (Afanas'ev and Stesmans, 2000)."], "percent_of_stacks_with_a_gap": 0.0, "channel_gap_ev": 1.117, "values": {"electron_barrier_ev": null, "hole_barrier_ev": null, "insulator_gap_ev": 4.796, "density_g_cm3": 4.418, "optical_permittivity": 3.315}, "standard_errors_of_sampling": {"electron_barrier_ev": 0.17, "hole_barrier_ev": 0.166, "insulator_gap_ev": 0.131, "density_g_cm3": 0.051, "optical_permittivity": 0.031}, "standard_deviation_between_stacks_ev": 0.477, "with_the_glass_edges_from": {"r2scan": {"electron_barrier_ev": null, "hole_barrier_ev": null}, "hse06": {"electron_barrier_ev": null, "hole_barrier_ev": null}, "dielectric_dependent_pbe0_at_rest": {"electron_barrier_ev": null, "hole_barrier_ev": null}}, "partly_crystallised_but_counted_with_the_rest": {"stacks": "0 of 10", "cells_of_the_glass": "0 of 6"}, "definitions": "The barrier for holes is the channel's valence edge less the insulator's, and that for electrons is the insulator's conduction edge less the channel's. By our own rule, the glass's valence edge passes over one filled level for every 20 anions, which in oxides usually puts it 0.2 to 0.7 eV under the highest, and with nitrogen can put it further. Its conduction edge passes over up to as many empty levels that are spread over fewer than ten atoms.", "notes_on_the_results": {"why_null": "Most of this design's stacks have no gap, so charge can cross their interfaces and pin the line-up. The mean barriers are left null, as are those of each stack with no gap."}, "run_times": ["r²SCAN and HSE06 on the channel's crystal in our DFT code (8 atoms): 26 s on 16 vCPUs (Intel Xeon).", "melt, quench and vibrations of the glass with PET-MAD, 6 runs (142 atoms): 2,126 to 3,503 s each on 4 vCPUs (AMD EPYC, Intel Xeon).", "r²SCAN relaxation of the glass in our DFT code, 6 runs (142 atoms): 213 to 849 s each on 16 vCPUs (AMD EPYC).", "levels of the glass in our DFT code, once with HSE06 and twice with dielectric-dependent PBE0, 6 runs (142 atoms): 196 to 513 s each on 16 vCPUs (AMD EPYC).", "melt and quench of the insulator on the channel with PET-MAD, 10 runs (261 atoms): 742 to 6,594 s each on 16 vCPUs (AMD EPYC, Intel Xeon).", "r²SCAN relaxation of the stack in our DFT code, 10 runs (261 atoms): 170 to 420 s each on 16 vCPUs (AMD EPYC, Intel Xeon)."]}